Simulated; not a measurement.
{"formula": "BaSr8Ca4", "space_group": "I4/m", "property": "Bader charges", "method": {"name": "r²SCAN, with Bader's analysis of the density", "program": "our DFT code", "known_error": "In our tests on over 100 crystals, our DFT code's and VASP's mean charges of an element differed by 0.01 e in the median, and by about 0.3 e at most, in perchlorates, where our DFT code's match a calculation with all the electrons."}, "notes": ["Sites are numbered by element in the order of the structure's list, and are given only where an element's atoms differ by 0.05 e or more.", "A Bader charge is not an oxidation state: in a salt it's usually smaller, and in an alloy it also counts how the atoms share the space.", "Our own script averages the atoms' charges, and gives any maximum of the density on a bond between two like atoms of a non-metal or metalloid to those atoms."], "caution": "Some of these results are doubtful; see the notes after them.", "structure": {"cell": {"a": 16.875, "c": 4.804}, "sites": [["Ba", "2a", 0, 0, 0], ["Sr", "8h", 0.0843, 0.3864, 0], ["Sr", "8h", 0.3029, 0.5379, 0], ["Ca", "8h", 0.1596, 0.7707, 0]], "relaxed_in": "r²SCAN", "starting_structure": "a calculated one from the Alexandria database"}, "values": {"mean_charges_e": null}, "ground_state": {"method": "r²SCAN", "program": "our DFT code", "energy_above_hull_meV_per_atom": 18, "magnetic_order": "none"}, "notes_on_the_results": {"notes": ["A run for this analysis departs from the ground state's: the energy differs by over 25 meV per atom. So one of the two isn't converged, or they are in different states. For that reason its figures, which follow, don't count as the crystal's values.", "Bader charges, in e, as each element's mean: Ba +0.16, Sr +0.44 and Ca −0.93.", "Where an element's atoms differ, their charges by site are: Sr1 +0.39 and Sr2 +0.50.", "The atoms' regions have mean volumes, in Å³, of: Ba 54.8, Sr 44.2 and Ca 68.9.", "The remaining notes are on the crystal's structure and ground state.", "The crystal's relaxation moved far from the starting structure.", "No moments are counted, by the atomic spheres and the net moment, but the run that gives the ground state's energy is spin-polarised, which the real crystal may not be. Its spin density's absolute value adds up to 0.44 μB per atom. Other results here may be for a state without spin."]}, "run_times": {"this_property": ["Our DFT code, r²SCAN single point with Bader charges (13 atoms, 160 k-points, spin-polarised): 8.2 min on 16 vCPUs (AMD EPYC)."]}}